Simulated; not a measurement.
{"formula": "C16H28N2NiO8", "space_group": "P-1", "property": "orbital make-up of the electronic states", "method": {"name": "r²SCAN+rVV10, with Löwdin's projections of the states", "program": "our DFT code", "known_error": "In our tests on 61 crystals, our DFT code and VASP agreed within 0.05 eV on a centre and 1 point on a share nine times in ten, but another choice of orbitals often changes a share by 10 to 60% of itself, and typically moves a centre by 0.1 eV, or by 0.3 for an early metal's d and 0.7 for a metal's p."}, "notes": ["Our DFT code projects the states on free atoms' orbitals, made orthogonal by Löwdin's method, and our own script averages over energy, so counts and shares are approximate.", "A shell's centre is the mean energy of the middle 80% of its filled states, over all its element's atoms, and its marks are the means around their 10% and 90% points. Its count includes its share of the bonds, so a formally empty shell has one too.", "Energies are from the valence-band top, and states are counted down to −12 eV. A shell may have gaps between its marks, so its centre is a mean and needn't be a level. Weight in a distant band can pull a mark far out, and the centre too.", "The shares of the highest filled and the lowest empty state are means over any states that are degenerate with them. Those within 0.3 eV can differ, since a flatter band nearby can outweigh that state.", "The rest of the states lies in shells that aren't named, such as most elements' outer s, or in no orbital, as between the atoms. Most metals' empty p shells aren't projected on, so their neighbours' counts and shares take in part of that weight.", "The remaining notes are on the crystal's structure and ground state.", "Without a U, the gap in r²SCAN+rVV10 of a compound with moments on an open d shell can be several times too narrow.", "r²SCAN+rVV10 can choose the wrong magnetic order, or give one to a crystal that really has none."], "caution": "Some of these results are doubtful; see the notes after them.", "values": {"filled_shells": {"N 2p": {"electrons_per_atom": 3.4, "centre_eV": -5.55, "lower_mark_eV": -9.8, "upper_mark_eV": -1.8}, "H 1s": {"electrons_per_atom": 0.7, "centre_eV": -6.12, "lower_mark_eV": -10.6, "upper_mark_eV": -2.8}, "Ni 3d": {"electrons_per_atom": 8.3, "centre_eV": -2.08, "lower_mark_eV": -4.5, "upper_mark_eV": -0.8}, "C 2p": {"electrons_per_atom": 2.7, "centre_eV": -6.29, "lower_mark_eV": -9.4, "upper_mark_eV": -3.4}, "O 2p": {"electrons_per_atom": 4.6, "centre_eV": -4.28, "lower_mark_eV": -8.6, "upper_mark_eV": -1.4}}, "shares_within_0.3_eV_of_the_valence_band_top_percent": {"Ni 3d": 33, "O 2p": 30, "N 2p": 23, "H 1s": 4, "C 2p": 4, "the rest": 6}, "shares_within_0.3_eV_of_the_conduction_band_bottom_percent": {"Ni 3d": 84, "O 2p": 6, "C 2p": 2, "N 2p": 2, "H 1s": 1, "the rest": 6}, "shares_of_the_highest_filled_state_percent": {"Ni 3d": 32, "O 2p": 30, "N 2p": 23, "H 1s": 4, "C 2p": 4, "the rest": 6}, "shares_of_the_lowest_empty_state_percent": {"Ni 3d": 83, "O 2p": 6, "C 2p": 2, "N 2p": 2, "H 1s": 1, "the rest": 6}, "other_spins_edge_below_the_valence_band_top_eV": 0.84, "other_spins_edge_above_the_conduction_band_bottom_eV": 2.52, "top_and_bottom_have_opposite_spins": true}, "structure": {"cell": {"a": 6.858, "b": 7.375, "c": 9, "alpha": 80.43, "beta": 69.6, "gamma": 87.06}, "sites": [["N", "2i", 0.0576, 0.107, 0.182], ["H", "2i", 0.0302, 0.3911, 0.1099], ["H", "2i", 0.0706, 0.4951, 0.6293], ["H", "2i", 0.1434, 0.7391, 0.1942], ["H", "2i", 0.1472, 0.7653, 0.6269], ["H", "2i", 0.1915, 0.053, 0.363], ["H", "2i", 0.2035, 0.9963, 0.6209], ["H", "2i", 0.2331, 0.332, 0.19], ["H", "2i", 0.2764, 0.7243, 0.3325], ["H", "2i", 0.2707, 0.4285, 0.4599], ["H", "2i", 0.355, 0.0166, 0.1709], ["H", "2i", 0.3805, 0.4328, 0.9015], ["H", "2i", 0.3988, 0.1978, 0.6356], ["H", "2i", 0.4075, 0.43, 0.6649], ["H", "2i", 0.4241, 0.1918, 0.9389], ["Ni", "1a", 0, 0, 0], ["C", "2i", 0.1494, 0.7936, 0.2981], ["C", "2i", 0.1514, 0.867, 0.7012], ["C", "2i", 0.154, 0.2926, 0.1132], ["C", "2i", 0.1669, 0.3804, 0.5819], ["C", "2i", 0.1966, 0.9966, 0.2566], ["C", "2i", 0.3074, 0.8113, 0.7865], ["C", "2i", 0.304, 0.3149, 0.6796], ["C", "2i", 0.3046, 0.2976, 0.9456], ["O", "2i", 0.0407, 0.2419, 0.5693], ["O", "2i", 0.185, 0.2684, 0.848], ["O", "2i", 0.2668, 0.864, 0.9231], ["O", "2i", 0.4637, 0.7249, 0.7189]], "relaxed_in": "r²SCAN+rVV10", "starting_structure": "a measured one from the Crystallography Open Database"}, "ground_state": {"method": "r²SCAN+rVV10", "program": "our DFT code", "energy_above_hull_meV_per_atom": 195, "magnetic_order": "ferromagnetic", "kind_of_order_is_decided_in_this_method": false}, "notes_on_the_results": {"notes": ["What a shell has below the lowest energy that is counted, as in the 2s bands of N, O and F, is left out, so its count can be short. That limit may run through a band here, so the marks and centres of H 1s may depend on it.", "The remaining notes are on the crystal's structure and ground state.", "The magnetic order is undecided, since the lowest states are too close to rank with confidence."]}, "run_times": {"this_property": ["Our DFT code, r²SCAN+rVV10 single point with density of states (55 atoms, 48 k-points, 504-point k-mesh for the density of states, spin-polarised): 5.0 min on 16 vCPUs (Intel Xeon)."]}}